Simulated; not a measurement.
{"formula": "La4Ga2P", "space_group": "C2/m", "property": "Bader charges", "method": {"name": "r²SCAN, with Bader's analysis of the density", "program": "our DFT code", "known_error": "In our tests on over 100 crystals, our DFT code's and VASP's mean charges of an element differed by 0.01 e in the median, and by about 0.3 e at most, in perchlorates, where our DFT code's match a calculation with all the electrons."}, "notes": ["A Bader charge is not an oxidation state: in a salt it's usually smaller, and in an alloy it also counts how the atoms share the space.", "Our own script averages the atoms' charges, and gives any maximum of the density on a bond between two like atoms of a non-metal or metalloid to those atoms.", "Electrons between the atoms, as in an electride, count as an atom's unless the density has a maximum there.", "The remaining notes are on the crystal's structure and ground state.", "r²SCAN can give a metal moments that are too large, or that the real one lacks, and can choose the wrong order."], "caution": "The crystal's structure or ground state is in some doubt; see the notes after the results.", "structure": {"cell": {"a": 12.905, "b": 4.417, "c": 9.049, "beta": 124.99}, "sites": [["La", "4i", 0.0888, 0, 0.3784], ["La", "4i", 0.3232, 0, 0.9146], ["Ga", "4i", 0.389, 0, 0.3418], ["P", "2a", 0, 0, 0]], "relaxed_in": "r²SCAN", "starting_structure": "a calculated one from the Alexandria database"}, "values": {"mean_charges_e": {"La": 1.22, "Ga": -1.5, "P": -1.87}, "mean_basin_volumes_Å3": {"La": 28.2, "Ga": 33.6, "P": 31.2}}, "ground_state": {"method": "r²SCAN", "program": "our DFT code", "energy_above_hull_meV_per_atom": 71, "magnetic_order": "ferromagnetic", "kind_of_order_is_decided_in_this_method": false}, "notes_on_the_results": {"notes": ["The remaining notes are on the crystal's structure and ground state.", "The magnetic order is undecided, since a rougher run with opposed spins, which are slight within the atomic spheres, ended near or below parallel spins and wasn't followed up."]}, "run_times": {"this_property": ["Our DFT code, r²SCAN single point with Bader charges (7 atoms, 450 k-points, spin-polarised): 47 s on 16 vCPUs (AMD EPYC)."]}}